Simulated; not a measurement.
{"formula": "Sr3Fe2CmO8", "space_group": "Amm2", "property": "Bader charges", "method": {"name": "r²SCAN+U (U = 2.5 eV on Fe), with Bader's analysis of the density", "program": "our DFT code", "known_error": "In our tests on over 100 crystals, our DFT code's and VASP's mean charges of an element differed by 0.01 e in the median, and by about 0.3 e at most, in perchlorates, where our DFT code's match a calculation with all the electrons."}, "notes": ["Sites are numbered by element in the order of the structure's list, and are given only where an element's atoms differ by 0.05 e or more.", "A Bader charge is not an oxidation state: in a salt it's usually smaller, and in an alloy it also counts how the atoms share the space.", "Our own script averages the atoms' charges, and gives any maximum of the density on a bond between two like atoms of a non-metal or metalloid to those atoms.", "The values leave out spin–orbit coupling.", "The remaining notes are on the crystal's structure and ground state.", "Nearly all the compounds of Cm from which the hull is built are copies of like elements' compounds, so a missing competing phase is likelier than usual.", "In our tests on oxides, the gap in r²SCAN with a U missed measured ones by 0.5 eV on average, and was about as often too wide as too narrow.", "r²SCAN+U can choose the wrong magnetic order, or give one to a crystal that really has none."], "caution": "The crystal's structure or ground state is in some doubt; see the notes after the results.", "values": {"mean_charges_e": {"Sr": 1.59, "Fe": 1.92, "Cm": 2.08, "O": -1.34}, "charges_of_unlike_sites_e": {"O1": -1.38, "O2": -1.39, "O3": -1.39, "O4": -1.42, "O5": -1.28}, "mean_basin_volumes_Å3": {"Sr": 15.9, "Fe": 6.9, "Cm": 17.5, "O": 13.2}}, "structure": {"cell": {"a": 5.406, "b": 5.396, "c": 12.675}, "sites": [["Sr", "2a", 0, 0, 0], ["Sr", "2a", 0, 0, 0.2911], ["Sr", "2b", 0.5, 0, 0.5], ["Fe", "2a", 0, 0, 0.6421], ["Fe", "2b", 0.5, 0, 0.1487], ["Cm", "2b", 0.5, 0, 0.786], ["O", "2a", 0, 0, 0.4875], ["O", "2a", 0, 0, 0.8045], ["O", "2b", 0.5, 0, 0.3099], ["O", "2b", 0.5, 0, 0.9641], ["O", "8f", 0.2586, 0.2519, 0.6481]], "relaxed_in": "r²SCAN+U (U = 2.5 eV on Fe)", "starting_structure": "a guess, made by putting other elements into another crystal's structure, with its cell estimated from like compounds, by learned potentials and a fit to DFT's volumes"}, "ground_state": {"method": "r²SCAN+U", "program": "our DFT code", "energy_above_hull_meV_per_atom": 18, "magnetic_order": "antiferromagnetic", "kind_of_order_is_decided_in_this_method": false}, "notes_on_the_results": {"notes": ["The remaining notes are on the crystal's structure and ground state.", "The magnetic order is undecided, since the lowest states are too close to rank with confidence."]}, "run_times": {"this_property": ["Our DFT code, r²SCAN+U single point with Bader charges (28 atoms, 100 k-points, spin-polarised): 80 s on 16 vCPUs (Intel Xeon)."]}}